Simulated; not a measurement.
{"formula": "VPt9In2", "space_group": "P4/mmm", "property": "altermagnetism and spin splitting", "method": {"name": "r²SCAN", "program": "dft", "known_error": "Its classing of a given order agreed with a second analysis for all 137 antiferromagnets in our tests, so it is as sure as the calculated order and structure."}, "notes": ["The values leave out spin–orbit coupling.", "The remaining notes are on the crystal's structure and ground state.", "r²SCAN can give a metal moments that are too large, or that the real one lacks, and can choose the wrong order."], "caution": "The crystal's structure or ground state is in some doubt; see the notes after the results.", "structure": {"cell": {"a": 3.971, "c": 11.937}, "sites": [["V", "1a", 0, 0, 0], ["Pt", "1c", 0.5, 0.5, 0], ["Pt", "2e", 0, 0.5, 0.5], ["Pt", "2h", 0.5, 0.5, 0.3285], ["Pt", "4i", 0, 0.5, 0.1561], ["In", "2g", 0, 0, 0.3314]], "relaxed_in": "r²SCAN", "starting_structure": "a calculated one from the Alexandria database"}, "values": {"is_altermagnet": false, "largest_spin_moment_within_a_sphere_μB": 1.31}, "ground_state": {"method": "r²SCAN", "program": "dft", "energy_above_hull_meV_per_atom": 0, "magnetic_order": "antiferromagnetic", "kind_of_order_is_decided_in_this_method": false}, "notes_on_the_results": {"notes": ["In the calculated order, spins are parallel out to 11.91 Å, and opposed in all of the V–V pairs at 11.94 Å and in none at 12.56 Å. The real crystal's pattern can be another.", "It isn't an altermagnet, since a translation takes one spin's atoms to the other's, which makes the two spins' bands the same at every k-point. None of the orders that were searched is one.", "The remaining notes are on the crystal's structure and ground state.", "The magnetic order is undecided, since the lowest states are too close to rank with confidence."]}}